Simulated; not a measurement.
{"formula": "La2SnS5", "space_group": "Pbam", "property": "point defect", "of": {"defect": "Zr on La's site"}, "method": {"name": "HSE06 supercell at one k-point, with the atoms held where r²SCAN left them after a search in PBEsol, and corrected for its size", "program": "VASP 6.6.1, with our DFT code for the band gap and the permittivities, and pydefect 0.10.1 for the correction", "known_error": "Twenty donors' levels were 0.13 eV from measured ones on average, but the eight deeper than 0.1 eV were 0.3 off and the worst 1.2."}, "notes": ["Only the nearest neighbours are listed, so longer bonds may be left out."], "caution": "Some of these results are doubtful; see the notes after them.", "values": {"host_band_gap_eV": 0.59, "stable_charges": [1, 0], "further_charges_may_be_stable": true, "transition_levels": [{"charges": "+1/0", "above_valence_band_eV": null, "below_conduction_band_eV": null}]}, "structure": {"cell": {"a": 7.978, "b": 11.352, "c": 4.024}, "sites": [["La", "4g", 0.0742, 0.3312, 0], ["Sn", "2b", 0, 0, 0.5], ["S", "2d", 0, 0.5, 0.5], ["S", "4g", 0.1867, 0.0697, 0], ["S", "4h", 0.1431, 0.7987, 0.5]], "relaxed_in": "r²SCAN", "starting_structure": "a calculated one from the Materials Project"}, "ground_state": {"method": "r²SCAN", "program": "our DFT code", "energy_above_hull_meV_per_atom": 0, "magnetic_order": "none"}, "notes_on_the_results": {"notes": ["Charges from +1 to −1 were calculated, in a supercell of 64 atoms whose images lie 11.3 Å apart. There, at one mean-value k-point, away from Γ, VASP relaxed twelve defect structures with PBEsol, and then, with r²SCAN, the best at each charge that the defect held. A relaxation stops, often at its first step in the second functional, once it is predicted to gain under 4 meV more in the first or 8 meV in the second, and that gain is counted. One that runs out of steps may have up to 50 meV left. The size correction (after Kumagai and Oba) uses a static permittivity of 22 to 27 by axis, from our DFT code's perturbation theory with r²SCAN. That functional gives this crystal a direct gap of only 0.31 eV, so the permittivity is a rough one, from a coarse k-mesh that avoids the points of high symmetry.", "VASP then ran HSE06 on two of the defect's structures and on the perfect cell, with the atoms held. Those are the states that were stable in r²SCAN or might become so, with any other spin that lay lowest in PBEsol but that neither of the two could hold, and the hybrid hasn't tested any other charge. The valence-band top is the perfect cell's highest level, moved by r²SCAN's step from its k-point to the true top, and the gap of 0.6 eV is HSE06's by our DFT code. These values leave out spin–orbit coupling, which hardly changes the ground state's gap.", "As the Fermi level rises through the gap, the defect's charge goes from +1 to 0. (+1/0) isn't settled: at a charge of 0, not every starting structure settled in the search for a distortion that traps its electron. It isn't known whether the defect can turn negative.", "Counting from the valence-band top, the study from r²SCAN's energies, in the same gap, has (+1/0) not settled.", "At a charge of +1, it has 6 S at 2.51 to 2.81 Å, where La had 9 S at 2.84 to 3.31 Å (of which 3 S are now 3.71 to 4.05 Å away), and lies 0.8 Å off the site.", "Where Zr has a partly filled d or f shell, its levels are less sure, since its structures and spins come from semilocal functionals, and a hybrid too can misplace such a shell. At a charge of −1 the extra electrons spread widely from each of the search's usual starting structures that settled in PBEsol, whose conduction band lies too low. So four distorted starting structures were relaxed again at a k-point where that band lies 0.25 eV higher. The lowest structure that kept those electrons localised was relaxed in r²SCAN at the usual k-point, but gave no such state there. A DX centre isn't ruled out.", "These further numbers aren't settled. By HSE06's own states, at +1 and 0, (+1/0) lies 0.42 eV inside the conduction band. The energy of so spread an electron depends on the cell. At its one k-point, the perfect crystal's lowest empty level lies 0.76 eV above the conduction-band bottom, and the electron gains up to 0.09 eV by exchange with itself.", "The remaining notes are on the crystal's structure and ground state.", "In r²SCAN, a gap as narrow as this crystal's is often half the real one, or less."]}, "run_times": {"this_property": ["Our DFT code, r²SCAN single point (16 atoms, 24 k-points): 13 s on 4 vCPUs (AMD EPYC).", "Our DFT code, HSE06 single point with band energies, 2 runs (16 atoms, 48 k-points): 2.0 min (bands at 1 k-point) and 2.6 min (bands at 4 k-points) on 32 vCPUs (AMD EPYC).", "Our DFT code, r²SCAN single point with band energies (16 atoms, 72 k-points, bands at 4 k-points): 24 s on 4 vCPUs (AMD EPYC).", "Our DFT code, r²SCAN DFPT permittivity and Born charges with their ground state (16 atoms, 30 k-points): 2.5 min on 16 vCPUs (AMD EPYC).", "Our DFT code, r²SCAN DFPT Γ-point phonons with their ground state (16 atoms, 30 k-points): 21 min on 16 vCPUs (AMD EPYC).", "pydefect, finite-size charge corrections, 13 runs: 2 to 3 s each on 4 vCPUs (AMD EPYC), summing to 35 s.", "Its runs, timed or not, include those on the perfect crystal, and the semilocal search for the defect's structures."]}}